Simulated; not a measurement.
{"formula": "Y4RuAg3", "space_group": "P4/mmm", "property": "electric field gradients and quadrupole couplings", "method": {"name": "r²SCAN", "program": "dft", "known_error": "In our tests on 74 crystals, 83 quadrupole couplings of various elements lay typically 10% from the measured ones, and within 25% four times in five, though small ones can be far off."}, "notes": ["The gradients are for atoms at rest. Vzz is the tensor's principal value of largest size. A coupling is the size of eQVzz/h, for the isotope's tabulated quadrupole moment Q (Stone, IAEA, INDC(NDS)-0833, 2021). A site's number counts its element's sites in the structure's order."], "structure": {"cell": {"a": 3.521, "c": 14.636}, "sites": [["Y", "2g", 0, 0, 0.1115], ["Y", "2g", 0, 0, 0.3716], ["Ru", "1c", 0.5, 0.5, 0], ["Ag", "1d", 0.5, 0.5, 0.5], ["Ag", "2h", 0.5, 0.5, 0.2444]], "relaxed_in": "r²SCAN", "starting_structure": "a calculated one from the Alexandria database"}, "values": {"sites": {"Y1": {"Vzz_1e21_V_per_m2": 0.96, "asymmetry": 0.0}, "Y2": {"Vzz_1e21_V_per_m2": -1.45, "asymmetry": 0.0}, "Ru": {"Vzz_1e21_V_per_m2": 2.37, "asymmetry": 0.0, "Vzz_axis": "along c", "isotope": "101Ru", "quadrupole_coupling_size_MHz": 26.4, "highest_NQR_line_MHz": 7.92}, "Ag1": {"Vzz_1e21_V_per_m2": null}, "Ag2": {"Vzz_1e21_V_per_m2": -1.17, "asymmetry": 0.0}}}, "ground_state": {"method": "r²SCAN", "program": "dft", "energy_above_hull_meV_per_atom": 14, "magnetic_order": "none"}, "notes_on_the_results": {"notes": ["In 10²¹ V/m², Vzz comes out as −0.2 (asymmetry 0.00) at Ag1. That isn't given as a value, since it changes much with the k-points.", "By Löwdin's projections, Ru's d orbitals hold 7.54 electrons, and dxy + dx²−y² − (dxz + dyz)/2 − dz² is −0.12, with z along the axis of Vzz. These counts move charge from anions to cations, so they compare only between sites with like neighbours, and to about 0.03 electron. A positive imbalance makes Vzz more positive, but uneven p orbitals, which aren't counted, often outweigh it.", "At Y1, Y2 and Ag2, a coarser mesh of k-points may change the gradient by up to a quarter, or by 0.04 × 10²¹ V/m² where it is small."]}, "run_times": {"this_property": ["r²SCAN single point with electric field gradients (8 atoms, 2,166 k-points): 13 s on 16 vCPUs (AMD EPYC).", "r²SCAN single point with electric field gradients (8 atoms, 972 k-points): 31 s on 4 vCPUs (AMD EPYC).", "r²SCAN single point (8 atoms, 484 k-points): 24 s on 4 vCPUs (AMD EPYC).", "Together these used 7.1 vCPU-minutes."]}}